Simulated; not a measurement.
{"formula": "LaEuGe2O7", "space_group": "C2", "property": "refractive index and optical absorption", "method": {"name": "r²SCAN by independent particles, moved to HSE06's gap, without excitons, local fields, phonons or spin–orbit coupling", "program": "dft", "known_error": "We have no test on magnets, and in our tests on 54 other crystals with direct gaps over 1.2 eV, it missed the refractive index measured below the gap by 3% on average."}, "notes": ["Spin–orbit coupling, which is left out, splits a partly filled f shell, and may change the gap and this spectrum markedly.", "The onsets share the error of HSE06's gap. We have no test on trivalent europium, whose empty 4f level may set the gap, and in our tests on three chalcogenides of divalent europium, whose gaps start from 4f levels, HSE06 was 1 to 1.5 eV narrower than the measured gap.", "Coordinates of k are in the reciprocal axes of the conventional cell.", "The remaining notes are on the crystal's structure and ground state.", "r²SCAN puts Eu's filled 4f levels too high, which narrows the gap of a compound of divalent Eu or closes it, and its volume can be 5% too small. It also binds trivalent Eu too weakly, by about 0.6 eV for each Eu atom beyond its usual error, in our test against measurement.", "Beside the open 4f shell of trivalent Ce, Eu or Yb, the gap in r²SCAN usually opens at the 4f levels, and was 4 to 8 times too narrow in our tests on five oxides.", "r²SCAN can choose the wrong magnetic order, or give one to a crystal that really has none."], "caution": "Some of these results are doubtful; see the notes after them.", "values": {"refractive_index_at_long_wavelengths": 1.74, "electronic_permittivity": 3.02, "refractive_index_at_589_nm": 1.76, "refractive_index_at_589_nm_by_polarisation": {"at 11° from c": 1.73, "along b": 1.78, "at 23° from a": 1.78}, "birefringence_at_long_wavelengths": 0.048, "birefringence_at_589_nm": 0.05, "abbe_number": 44, "onset_of_direct_absorption_at_1_per_μm_eV": 3.81, "onset_above_band_gap_eV": 0.06, "onset_of_direct_absorption_at_10_per_μm_eV": 3.85, "direct_absorption_at_589_nm_per_μm": 0, "efficiency_of_an_ideal_solar_cell_0.5_μm_thick_by_direct_absorption_percent": 0.2}, "structure": {"cell": {"a": 7.314, "b": 9.461, "c": 4.915, "beta": 101.25}, "sites": [["La", "2a", 0, 0, 0], ["Eu", "2a", 0, 0.3953, 0], ["Ge", "4c", 0.2193, 0.7089, 0.4162], ["O", "2b", 0, 0.7545, 0.5], ["O", "4c", 0.1174, 0.2015, 0.2746], ["O", "4c", 0.2197, 0.5538, 0.224], ["O", "4c", 0.2456, 0.3576, 0.7805]], "relaxed_in": "r²SCAN", "starting_structure": "a calculated one from the Alexandria database"}, "ground_state": {"method": "r²SCAN", "program": "dft", "energy_above_hull_meV_per_atom": 33, "magnetic_order": "ferromagnetic", "kind_of_order_is_decided_in_this_method": false}, "notes_on_the_results": {"notes": ["Every transition is moved up by 2.99 eV, which makes the least direct gap 3.81 eV, as in HSE06. The band gap in HSE06 is 3.75 eV, and without phonons nothing is absorbed between the two.", "The transition across r²SCAN's least direct gap, at a point near k = (0.5, 0, 0.37), is forbidden or nearly so: its Kane energy 2|p|²/m is under 0.01 eV. No transition at that point up to 3.0 eV higher has a mean Kane energy of 1 eV. But absorption is strong just above that gap, so the transition across the least direct gap doesn't describe the edge.", "Up to 11 eV, the mean ε₂, smoothed by 0.1 eV, has peaks of 0.47 at 5.1 eV and 3.8 at 10.7 eV.", "The shift exceeds the gap that it corrects, so the strength of the absorption near the edge is uncertain. Where that absorption is strong, the index is uncertain too, even at long wavelengths. In a magnet one shift for all transitions is crude, and those within an ion's own shell, which colour many such crystals, are missing. r²SCAN misplaces the f levels of La and Eu, so the transitions from or to them are unreliable.", "The remaining notes are on the crystal's structure and ground state.", "Its Eu has a moment of about 6 μB, which marks it as trivalent, or nearly so. The real trivalent ion has no moment in its ground state, since its orbital moment, which is left out here, cancels its spin. r²SCAN also puts its one empty majority-spin 4f level at or just above the Fermi level, which closes any real gap or makes it far too narrow.", "The magnetic order is undecided, since the lowest states are too close to rank with confidence."]}, "run_times": {"this_property": ["HSE06 single point with band energies (11 atoms, 54 k-points, bands at 8 k-points, spin-polarised): 66 s on 16 vCPUs (Intel Xeon).", "r²SCAN single point with independent-particle optics (11 atoms, 250 k-points, 112 bands, k·p interpolation between the k-points, spin-polarised): 89 s on 16 vCPUs (Intel Xeon).", "r²SCAN single point with independent-particle optics (11 atoms, 250 k-points, 1 k-point for the optics, 39 empty bands, spin-polarised): 2.0 min on 16 vCPUs (Intel Xeon).", "Together these used 73 vCPU-minutes."]}}